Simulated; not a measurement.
{"formula": "ErP", "space_group": "Fm-3m", "property": "Seebeck coefficient against doping and temperature", "of": {"carriers": "holes"}, "method": {"name": "Boltzmann equation at a constant relaxation time, on r²SCAN's bands with spin–orbit coupling", "program": "VASP 6.6.1 and BoltzTraP2 26.3.1", "known_error": "In our tests on six undoped semimetals at 300 K, it had the wrong sign in four, and missed the measured coefficients by 9 to 177 μV/K. In later tests with our DFT code on ScAs and WSi₂, whose bands overlap by over 1 eV, it had the right signs, and missed their small coefficients by up to 7 μV/K. Our only test on a doped crystal whose bands overlap by over 0.1 eV in r²SCAN was Cu₃SbSe₄, which is really a semiconductor, and there it missed measured coefficients by up to 340 μV/K."}, "notes": ["The bands are VASP's, with its own PAW files, since our DFT code can't give spin–orbit coupling with the PAW files that we made to hold 4f in the core. So their gap without the coupling can differ from the ground state's.", "BoltzTraP2 interpolated the bands from 576 k-points that symmetry leaves distinct, and misses further points near the edges by about 1 meV.", "Each mass is that of one parabolic band with as many holes and the same conductivity or Seebeck coefficient. Those are of the holes alone, and count the undoped crystal's own among them.", "While one sign of carrier conducts, the coefficient depends on how the relaxation time changes with energy, and not on its length. The second set of values has scattering in proportion to the density of states, which in doped crystals missed measurements by more, nearly always falling short, and sometimes had the wrong sign. Among undoped semimetals it had the measured sign in CoSi, NbP, NbAs, TaAs and ScAs, but on r²SCAN's bands not in Fe₂VAl.", "Doping only moves the Fermi level in the static crystal's bands, which is crude at 10²¹ per cm³. Phonon drag and polarons are left out, and whether the crystal can be so doped or so heated isn't calculated.", "The remaining notes are on the crystal's structure and ground state.", "Er is calculated as trivalent, with its 4f electrons held in the core, so their moment and levels are left out. Its PAW file is pslibrary's, regenerated with an added f projector that was set by agreement with VASP."], "caution": "Some of these results are doubtful; see the notes after them.", "structure": {"cell": {"a": 5.605}, "sites": [["Er", "4a", 0, 0, 0], ["P", "4b", 0.5, 0.5, 0.5]], "relaxed_in": "r²SCAN", "starting_structure": "a calculated one from the Materials Project"}, "values": {"net_doping_per_cm3": [1e+18, 1e+19, 1e+20, 1e+21], "seebeck_coefficient_microvolt_per_K": {"300 K": [-5, -5, -3, 9], "600 K": [-9, -9, -7, 18], "900 K": [-13, -13, -9, 26]}, "seebeck_coefficient_with_scattering_by_density_of_states_microvolt_per_K": {"300 K": [-5, -5, -4, 2], "600 K": [-10, -10, -9, 2], "900 K": [-15, -14, -13, 0]}, "conductivity_over_relaxation_time_1e18_per_ohm_m_s": {"300 K": [81, 81, 80, 86], "600 K": [83, 83, 82, 89], "900 K": [86, 86, 85, 92]}, "undoped_seebeck_coefficient_microvolt_per_K": {"300 K": -5, "600 K": -9, "900 K": -13}, "undoped_seebeck_coefficient_with_scattering_by_density_of_states_microvolt_per_K": {"300 K": -5, "600 K": -10, "900 K": -15}, "undoped_conductivity_over_relaxation_time_1e18_per_ohm_m_s": {"300 K": 81, "600 K": 83, "900 K": 86}, "undoped_carriers_of_each_sign_per_cm3": {"300 K": 3.3e+20, "600 K": 3.5e+20, "900 K": 3.8e+20}, "fermi_level_below_the_valence_band_top_eV": {"300 K": [0.4, 0.41, 0.43, 0.68], "600 K": [0.4, 0.41, 0.43, 0.67], "900 K": [0.4, 0.41, 0.43, 0.67]}, "conductivity_mass_in_electron_masses": {"300 K": [0.29, 0.29, 0.29, 0.36], "600 K": [0.3, 0.3, 0.3, 0.37], "900 K": [0.31, 0.31, 0.31, 0.38]}, "seebeck_mass_in_electron_masses": {"300 K": [0.52, 0.52, 0.53, 0.63], "600 K": [0.52, 0.53, 0.54, 0.64], "900 K": [0.54, 0.54, 0.55, 0.67]}, "highest_power_factor_over_relaxation_time_1e10_W_per_m_K2_s": {"300 K": 0.69, "600 K": 3.0, "900 K": 6.3}, "doping_at_that_power_factor_per_cm3": {"300 K": 1e+21, "600 K": 1e+21, "900 K": 1e+21}, "seebeck_coefficient_at_that_power_factor_microvolt_per_K": {"300 K": 9, "600 K": 18, "900 K": 26}, "overlap_of_these_bands_eV": 0.75}, "ground_state": {"method": "r²SCAN", "program": "our DFT code", "energy_above_hull_meV_per_atom": 0, "magnetic_order_without_4f_moments": "none"}, "notes_on_the_results": {"notes": ["The undoped crystal's own electrons and holes change the coefficient by 10 μV/K or more up to 10²⁰ per cm³ at 300 K, up to 10²¹ at 600 K and up to 10²¹ at 900 K, and the second set's often at heavier doping and lower temperature too. Those values, of which some even have their sign reversed, hang on the overlap, and on giving electrons and holes the same relaxation time. r²SCAN can close a real gap. In our DFT code and without spin–orbit coupling, HSE06 gives these bands no gap.", "The bands have an overlap of 0.75 eV, against an overlap of 0.69 eV without spin–orbit coupling. A narrow gap or an overlap can change much with the method, and these results with it. The 4f electrons of Er are held in the core. That leaves out their moments, which would scatter the carriers, and their levels, which may lie in the gap and trap them.", "Within 0.3 eV of their top, the valence bands have maxima at Γ (one valley, shared by 2 bands) and at Γ (one valley, 0.17 eV lower).", "If the real crystal has a gap, even HSE06 may leave it too narrow or closed, since the structure was relaxed without one, which can move the bonds that set it.", "The undoped values hang on the overlap, and the coefficient above all on the assumption that electrons and holes have the same relaxation time.", "The highest power factor is sought among the dopings of 10¹⁷ to 10²¹ per cm³ that give the coefficient the carriers' own sign, and leave the Fermi level within 0.5 eV of the overlap. At 300, 600 and 900 K it is still rising at one of those limits. At 300, 600 and 900 K its coefficient is under 100 μV/K in size, so the carriers' own conduction of heat would leave a poor thermoelectric."]}, "run_times": {"this_property": ["VASP, r²SCAN single point, 2 runs (2 atoms): 10 s (5×5×5 k-mesh, light settings) and 27 s (14×14×14 k-mesh) on 4 vCPUs.", "VASP, r²SCAN single point with band energies (2 atoms, 1,024 k-points, bands at 401 k-points): 66 s on 4 vCPUs (Intel Xeon).", "VASP, r²SCAN+SOC single point with band energies, 4 runs (2 atoms, 11×11×11 k-mesh): from 2.1 min (bands at 103 k-points) to 9.5 min (bands at 217 k-points) on 4 vCPUs (AMD EPYC), summing to 20 min.", "BoltzTraP2, band interpolation and Boltzmann transport (2 atoms, 4 bands, 576 irreducible k-points): 41 s on 4 vCPUs (AMD EPYC).", "BoltzTraP2, band interpolation and search for valleys (2 atoms, 4 bands, 576 irreducible k-points): 45 s on 4 vCPUs (AMD EPYC).", "Together these used 91 vCPU-minutes."]}}